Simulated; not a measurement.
{"formula": "Co3Ga2Ge2", "space_group": "Immm", "property": "magnetic ground state among collinear orders", "method": {"name": "r²SCAN", "program": "dft", "known_error": "On metals of V to Ni other than oxides and halides in our tests, it told rightly whether a magnet has a net moment or is an antiferromagnet in 82 of 96, made strong magnets' net moments 14% too large on average, and gave moments to 13 of 22 that have no magnetic order. Its competing phases and elements may have used one too. Put on one zero, their energies agreed within 0.13 meV per atom in nine of ten, but about one magnetic run in fifty ended in another state."}, "notes": ["The moments are spins alone, and a site's is that within a sphere whose radius is about 0.4 of its atom's shortest bond.", "A label such as Co2 counts that element's sites, in the structure's order.", "Moments that are too large can reverse the polarisation's sign, as they do in iron.", "r²SCAN puts the magnetic metals Cr, Fe and Co too low in energy beside many of their compounds, so one that has been made can seem unstable, most of all where that element is among its competing phases.", "In our tests r²SCAN made most magnetic metals' net moments too large, a few by over half. A weak moment can be several times too large, and even a large one may not be real."], "caution": "Some of these results are doubtful; see the notes after them.", "values": {"magnetic_order": "ferromagnetic", "kind_of_order_is_decided_in_this_method": true, "net_moment_μB_per_formula_unit": 1.46, "magnetisation_T": 0.19, "site_moments_μB": {"Co2": 0.81}, "spin_polarisation_at_fermi_level_percent": -4, "list_of_orders": [{"order": "parallel spins", "energy_meV_per_magnetic_atom": 0}, {"order": "spins opposed in none of the Co2–Co2 pairs at 2.84 Å and half at 5.44 Å", "energy_meV_per_magnetic_atom": 8.0}, {"order": "spins opposed in none of the Co2–Co2 pairs at 2.84 Å and all at 5.44 Å", "energy_meV_per_magnetic_atom": 19.1}]}, "structure": {"cell": {"a": 3.947, "b": 4.059, "c": 11.35}, "sites": [["Co", "2a", 0, 0, 0], ["Co", "4i", 0, 0, 0.2396], ["Ga", "4j", 0.5, 0, 0.3833], ["Ge", "4j", 0.5, 0, 0.1244]], "relaxed_in": "r²SCAN", "starting_structure": "a calculated one from the Alexandria database"}, "ground_state": {"method": "r²SCAN", "program": "dft", "energy_above_hull_meV_per_atom": 57}, "notes_on_the_results": {"notes": ["By their coarse meshes of k-points, the list's energies can be several meV off.", "The polarisation is averaged over about 0.1 eV, and is negative since it favours the minority spin.", "This is the lowest state found from 12 collinear starts. The list's distances and energies, per magnetic atom, are from rougher runs with fewer k-points, on the structure relaxed from parallel spins. With the two compared states relaxed and with the full k-points, the best other state of short period lies 12.7 meV per magnetic atom higher. An order that turns over less often, as with two layers up and two down, lies closer to parallel spins, at +8.2 meV per magnetic atom with the full k-points, but isn't counted as the best other state. The list leaves out further states, from +30 up. The atoms that count as magnetic here are 2/3 of the Co."]}}